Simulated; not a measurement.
{"formula": "CsCo2AsBr8", "space_group": "R-3", "property": "refractive index and optical absorption", "method": {"name": "r²SCAN+U+rVV10 by independent particles, moved to HSE06's gap, without excitons, local fields, phonons or spin–orbit coupling", "program": "dft", "known_error": "We have no test on magnets, and in our tests on 54 other crystals with direct gaps over 1.2 eV, it missed the refractive index measured below the gap by 3% on average."}, "notes": ["In a magnet one shift for all transitions is crude, and those within an ion's own shell, which colour many such crystals, are missing.", "The onsets share the error of HSE06's gap. In our tests on 44 magnetic insulators of 3d metals, HSE06 missed the measured gap, mostly an edge of absorption, by 0.7 eV on average, and was usually too wide.", "Coordinates of k are in the reciprocal axes of the conventional cell.", "The remaining notes are on the crystal's structure and ground state.", "In our tests on five chlorides and bromides, the gap in r²SCAN with a U was up to 1.5 eV too narrow.", "r²SCAN+U+rVV10 can choose the wrong magnetic order, or give one to a crystal that really has none."], "values": {"refractive_index_at_long_wavelengths": 2.12, "electronic_permittivity": 4.49, "refractive_index_at_589_nm": 2.24, "refractive_index_at_589_nm_by_polarisation": {"across c": 2.24, "along c": 2.26}, "birefringence_at_long_wavelengths": 0.014, "birefringence_at_589_nm": 0.024, "abbe_number": 11, "onset_of_direct_absorption_at_1_per_μm_eV": 3.29, "onset_above_band_gap_eV": 0.02, "onset_of_direct_absorption_at_10_per_μm_eV": 3.49, "direct_absorption_at_589_nm_per_μm": 0, "efficiency_of_an_ideal_solar_cell_0.5_μm_thick_by_direct_absorption_percent": 2.3}, "structure": {"cell": {"a": 6.634, "c": 28.667}, "sites": [["Cs", "3a", 0, 0, 0], ["Co", "6c", 0, 0, 0.2448], ["As", "3b", 0, 0, 0.5], ["Br", "6c", 0, 0, 0.3265], ["Br", "18f", 0.0209, 0.3368, 0.5537]], "relaxed_in": "r²SCAN+U+rVV10 (U = 2.3 eV on Co)", "starting_structure": "a calculated one from the Alexandria database"}, "ground_state": {"method": "r²SCAN+U+rVV10", "program": "dft", "energy_above_hull_meV_per_atom": 83, "magnetic_order": "antiferromagnetic"}, "notes_on_the_results": {"notes": ["Every transition is moved up by 0.84 eV, which makes the least direct gap 3.27 eV, as in HSE06. That is also its band gap, to within 0.02 eV.", "The transition across r²SCAN+U+rVV10's least direct gap, at a point near k = (0.66, −0.33, 0.56), is weak: its Kane energy 2|p|²/m is 0.02 eV, as a mean over polarisations (0.01 across c and 0.06 along c). The first transition at that point whose mean Kane energy is 1 eV or more lies 2.40 eV higher.", "The polarisations' onsets lie close together: their spread, from where one reaches 1 per μm to where all do, is 0.01 eV.", "Up to 10 eV, the mean ε₂, smoothed by 0.1 eV, has peaks of 4.5 at 3.9 eV and 5.7 at 4.7 eV."]}, "run_times": {"this_property": ["HSE06 single point with band energies (12 atoms, 25 k-points, bands at 4 k-points, spin-polarised): 36 s on 16 vCPUs (AMD EPYC).", "r²SCAN+U+rVV10 single point with independent-particle optics (12 atoms, 108 k-points, 131 bands, k·p interpolation between the k-points, spin-polarised): 30 s on 16 vCPUs (AMD EPYC).", "r²SCAN+U+rVV10 single point with independent-particle optics (12 atoms, 108 k-points, 1 k-point for the optics, 34 empty bands, spin-polarised): 79 s on 16 vCPUs (Intel Xeon).", "Together these used 39 vCPU-minutes."]}}